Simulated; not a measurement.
{"formula": "Ni2B", "space_group": "I4/mcm", "property": "core-level shift in X-ray photoemission", "of": {"line": "Ni 2p", "reference": "NiAl, in space group 221"}, "method": {"name": "r²SCAN without spin–orbit coupling, with a core electron lifted to the Fermi level on one atom in a supercell of 48 atoms, and the valence electrons relaxed (ΔSCF). Our own script subtracts the reference crystal's result", "program": "VASP 6.6.1", "known_error": "In our tests on 43 lines of metals it missed the measured shifts by 0.3 eV on average, and Pd's and Pt's in intermetallics were about 0.6 too high."}, "notes": ["A positive shift is a higher binding energy than the reference's. The initial-state part is from the level's depth in the ground state, and the screening part is positive where the hole is screened less well than in the reference. Satellites, vibrations and surfaces are left out.", "The level's depth is from the crystal's own cell, and the screening part from two runs of the supercell with the same settings, with the hole and without. There the hole's atom is a species of its own, and the others may have softer PAW files.", "The reference was calculated at its measured structure."], "caution": "The crystal's structure or ground state is in some doubt; see the notes after the results.", "structure": {"cell": {"a": 4.927, "c": 4.215}, "sites": [["Ni", "8h", 0.169, 0.669, 0], ["B", "4a", 0, 0, 0.25]], "relaxed_in": "r²SCAN", "starting_structure": "a measured one from the Crystallography Open Database"}, "values": {"binding_energy_from_the_fermi_level_eV": 852.63, "binding_energy_shift_eV": -0.17, "initial_state_part_eV": 0.08, "screening_part_eV": -0.25, "counted_from": "the Fermi level", "reference_counted_from": "the Fermi level"}, "ground_state": {"method": "r²SCAN", "program": "our DFT code", "energy_above_hull_meV_per_atom": 0, "magnetic_order": "none"}, "notes_on_the_results": {"notes": ["The remaining notes are on the crystal's structure and ground state.", "Learned potentials relaxed some other structures of this formula and put them higher, and DFT didn't calculate them, so one may still be lower."]}, "run_times": {"this_property": ["VASP, r²SCAN ground state with its core levels, 2 runs: 33 s (2 atoms, 8,788 k-points) and 53 s (6 atoms, 12×12×12 k-mesh) on 16 vCPUs.", "VASP, r²SCAN ΔSCF core-level binding energy from a ground state and a core-hole run, 2 runs (4×4×4 k-mesh): 3.7 min (32 atoms) and 20 min (48 atoms) on 16 vCPUs (AMD EPYC).", "Together these used 6.8 vCPU-hours.", "Its runs, timed or not, include those on its reference."]}}